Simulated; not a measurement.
{"formula": "Y2MgPdO6", "space_group": "P2_1/c", "property": "band gap", "method": {"name": "HSE06, without phonons or spin–orbit coupling, but for the values that name the coupling", "program": "dft", "known_error": "We have no test on such crystals, and in our tests on nine compounds of Pd, Pt or Ir without moments, none an oxide, fluoride or chloride, HSE06 missed the measured gap by 0.3 eV on average, either way."}, "notes": ["If this gap lies between the filled and the empty d levels of Pd, excitations within that shell can absorb light far below it.", "Coordinates of k are in the reciprocal axes of the conventional cell."], "values": {"band_gap_eV": 3.48, "gap_type": "direct", "valence_top_at": "zone-boundary point k = (0.5, 0.5, −0.5)", "conduction_bottom_at": "zone-boundary point k = (0.5, 0.5, −0.5)", "least_direct_gap_eV": 3.48, "band_gap_with_spin_orbit_eV": 3.45}, "structure": {"cell": {"a": 5.297, "b": 5.638, "c": 9.262, "beta": 124.62}, "sites": [["Y", "4e", 0.2697, 0.0723, 0.7491], ["Mg", "2a", 0, 0, 0], ["Pd", "2d", 0.5, 0, 0.5], ["O", "4e", 0.1364, 0.044, 0.2532], ["O", "4e", 0.2502, 0.6927, 0.0576], ["O", "4e", 0.3743, 0.1991, 0.06]], "relaxed_in": "r²SCAN", "starting_structure": "a calculated one from the Alexandria database"}, "ground_state": {"method": "r²SCAN", "program": "dft", "energy_above_hull_meV_per_atom": 10, "band_gap_eV": 2.14, "magnetic_order": "none"}, "notes_on_the_results": {"notes": ["The gap with spin–orbit coupling is HSE06's, less the 0.03 eV that the coupling takes from the gap in r²SCAN on this structure."]}, "run_times": {"this_property": ["HSE06 single point with band energies (20 atoms, 54 k-points, bands at 7 k-points): 38 s on 16 vCPUs (AMD EPYC).", "r²SCAN+SOC single point with band energies (20 atoms, 48 k-points, with a search for the band edges over many further k-points): 24 s on 16 vCPUs (AMD EPYC).", "Together these used 17 vCPU-minutes.", "Of these, the runs added for a study of the band edges with spin–orbit coupling (methods run: r²SCAN+SOC) used 6.4 vCPU-minutes.", "A calculation may also rest on runs that weren't added for it."]}}